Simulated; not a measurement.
{"formula": "Th3Sb4", "space_group": "I-43d", "property": "piezoelectric response", "method": {"name": "r²SCAN+rVV10, from the Berry phases and stresses of strained cells, the Born charges and the vibrations at Γ, at 0 K, with the response to a field in r²SCAN", "program": "dft", "known_error": "In our tests of r²SCAN on three crystals like wurtzite, d₃₃ was 2 to 20% from the measured one, and a soft crystal's coefficients, or those whose electrons' and atoms' parts largely cancel, can be much further off."}, "notes": ["The coefficients are the independent ones of one domain, in Voigt's notation, with x along a and y in the plane of a and b. e is for a held strain, and d for a free crystal. Both change sign in the inverted crystal.", "The remaining notes are on the crystal's structure and ground state.", "The ground state's two gaps alone don't show whether spin–orbit coupling has inverted the bands.", "With spin–orbit coupling a gap in r²SCAN+rVV10 is usually too narrow, unless the bands are inverted, so it needn't be nearer the real one than the gap without."], "caution": "Some of these results are doubtful; see the notes after them.", "structure": {"cell": {"a": 9.423}, "sites": [["Th", "12a", 0.375, 0, 0.25], ["Sb", "16c", 0.0794, 0.0794, 0.0794]], "relaxed_in": "r²SCAN+rVV10", "starting_structure": "a measured one from the Crystallography Open Database"}, "values": {"largest_longitudinal_e_C_per_m2": 0.34, "largest_longitudinal_d_pC_per_N": 3.9, "largest_shear_d_pC_per_N": 6.8, "size_of_hydrostatic_d_pC_per_N": 0.0, "largest_longitudinal_g_mV_m_per_N": 12.3, "largest_thickness_coupling_k2_percent": 0.3, "largest_shear_thickness_coupling_k2_percent": 0.6, "largest_clamped_film_e31f_C_per_m2": 0.35, "largest_harvesting_figure_GPa": 0.38, "e_C_per_m2": {"e14": -0.29}, "d_pC_per_N": {"d14": -6.8}, "elastic_constants_GPa": {"C11": 155, "C12": 49.8, "C44": 43.2}}, "ground_state": {"method": "r²SCAN+rVV10", "program": "dft", "energy_above_hull_meV_per_atom": 0, "magnetic_order": "none"}, "notes_on_the_results": {"notes": ["The longitudinal e is largest in size along [111], at −0.34 C/m². Of that, −0.37 comes from the electrons with the atoms held, and +0.03 from the atoms' shifts.", "A plate's most nearly longitudinal thickness vibration has a coupling k² of up to 0.3%, with the plate's normal along [111]. Along it, the static permittivity with the cell held is 36.0, and the stiffness against stretching is 142 GPa. A shear thickness vibration's k² is up to 0.6%, with the normal along [110]. Its motion is along (x, y, z) = (0.00, 0.00, 1.00), with an e of 0.29 C/m² in size and a stiffness at zero field of 43.2 GPa. The static permittivity along that normal is 36.0.", "In a film that its substrate holds in the plane, the transverse coefficient e₃₁,f, which is the charge on its faces for a stretch in the plane, is up to 0.35 C/m² in size, with the film's normal along (x, y, z) = (0.41, 0.41, 0.81). With that normal, e₃₁,f is +0.35 C/m² for a stretch along (x, y, z) = (0.71, −0.71, 0.00), against +0.11 for one across that. Of the +0.35, +0.38 comes from the electrons with the atoms held, and −0.03 from the atoms' shifts. The harvesting figure e₃₁,f²/ε is up to 0.38 GPa, with the normal along (x, y, z) = (0.41, 0.41, 0.81), where the film's relative permittivity is 36.2.", "In size, the largest longitudinal d is 3.9 pC/N, along [111]. The largest voltage coefficient g of a plate with electrodes on its faces, which is d over the free crystal's permittivity, both along its normal, is 12.3 mV m/N, along [111]. The largest shear coefficient of any cut is 6.8 pC/N in size, with the field along [001], and the shear in the plane normal to the field. The crystal isn't polar, so an equal pressure on all sides gives no polarisation.", "Spin–orbit coupling more than halves the gap in r²SCAN+rVV10, so these values, which leave it out, may be far off.", "The remaining notes are on the crystal's structure and ground state.", "In r²SCAN+rVV10, a gap as narrow as this crystal's is often half the real one, or less."]}, "run_times": {"this_property": ["r²SCAN+rVV10 finite-difference Γ-point phonons with their ground state (14 atoms, 5×5×5 k-mesh): 1.7 min on 16 vCPUs (AMD EPYC).", "r²SCAN DFPT permittivity and Born charges with their ground state (14 atoms, 5×5×5 k-mesh, further k-points of its own for the field's response): 33 s on 16 vCPUs (AMD EPYC).", "r²SCAN+rVV10 single point with Berry-phase polarisation (14 atoms, 6×6×6 k-mesh): 29 s on 4 vCPUs (AMD EPYC).", "r²SCAN+rVV10 single point with Berry-phase polarisation, 2 runs (14 atoms, 6×6×6 k-mesh): 26 to 27 s each on 16 vCPUs (AMD EPYC).", "Together these used 53 vCPU-minutes."]}}